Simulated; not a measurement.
{"formula": "RbMgAsO4·6H2O", "space_group": "Pmn2_1", "property": "infrared spectrum", "method": {"name": "r²SCAN+rVV10, from the harmonic vibrations at Γ and the Born charges, with the response to a field in r²SCAN", "program": "dft", "known_error": "In our tests of r²SCAN on 200 measured infrared and Raman lines of 41 crystals, half of the frequencies were within 1.6% and nine in ten within 7%, soft ones worst, but no intensity was compared with a measurement."}, "notes": ["By symmetry, the optical modes are 33A2, seen in Raman spectra alone; and 41A1 + 32B1 + 41B2, seen in both Raman and infrared spectra.", "Only a few kinds of bond are examined in naming a mode's motion, so it may also stretch others.", "The lines are at their harmonic, transverse frequencies, and a negative one is imaginary. Stability away from Γ wasn't calculated. Intensities are areas, averaged over directions and for a mole of the formula as it's written. A relative one has the largest as 100, and is null where symmetry forbids the line. Brackets give the direction of the field that is absorbed. Only the main shares of the kinetic energy are given.", "The remaining notes are on the crystal's structure and ground state.", "The gap in r²SCAN+rVV10 is typically 20 to 30% too narrow, by our tests."], "caution": "Some of these results are doubtful; see the notes after them.", "values": {"infrared_active_lines": 114, "strongest_line_cm-1": 3163, "its_intensity_km_per_mol": 4581, "total_intensity_km_per_mol": 34186, "highest_polar_longitudinal_frequency_cm-1": 3559, "lines": [{"frequency_cm-1": -31, "symmetry": "A2", "relative_intensity": null, "raman_active": true, "kinetic_energy": "O 70%", "motion": "shifts H₂O groups"}, {"frequency_cm-1": 12, "symmetry": "B1 (∥ a)", "relative_intensity": 0, "raman_active": true, "kinetic_energy": "O 56%, Rb 40%"}, {"frequency_cm-1": 30, "symmetry": "A2", "relative_intensity": null, "raman_active": true, "kinetic_energy": "Rb 79%, O 17%"}, {"frequency_cm-1": 41, "symmetry": "A1 (∥ c)", "relative_intensity": 0, "raman_active": true, "kinetic_energy": "Rb 54%, O 27%"}, {"frequency_cm-1": 45, "symmetry": "B2 (∥ b)", "relative_intensity": 0, "raman_active": true, "kinetic_energy": "Rb 76%, O 17%"}, {"frequency_cm-1": 62, "symmetry": "A1 (∥ c)", "relative_intensity": 0, "raman_active": true, "kinetic_energy": "O 39%, Rb 36%, As 20%"}, {"frequency_cm-1": 66, "symmetry": "A2", "relative_intensity": null, "raman_active": true, "kinetic_energy": "O 82%", "motion": "shifts H₂O groups"}, {"frequency_cm-1": 69, "symmetry": "B1 (∥ a)", "relative_intensity": 0, "raman_active": true, "kinetic_energy": "O 62%, Rb 32%"}, {"frequency_cm-1": 74, "symmetry": "A1 (∥ c)", "relative_intensity": 0, "raman_active": true, "kinetic_energy": "Rb 66%, O 27%"}, {"frequency_cm-1": 83, "symmetry": "B2 (∥ b)", "relative_intensity": 0, "raman_active": true, "kinetic_energy": "Rb 75%, O 16%"}, {"frequency_cm-1": 94, "symmetry": "B1 (∥ a)", "relative_intensity": 0, "raman_active": true, "kinetic_energy": "O 79%"}, {"frequency_cm-1": 97, "symmetry": "B2 (∥ b)", "relative_intensity": 0, "raman_active": true, "kinetic_energy": "O 48%, As 35%", "motion": "shifts AsO₄ groups"}, {"frequency_cm-1": 104, "symmetry": "A2", "relative_intensity": null, "raman_active": true, "kinetic_energy": "O 75%"}, {"frequency_cm-1": 112, "symmetry": "A1 (∥ c)", "relative_intensity": 0, "raman_active": true, "kinetic_energy": "O 83%"}, {"frequency_cm-1": 123, "symmetry": "B2 (∥ b)", "relative_intensity": 0, "raman_active": true, "kinetic_energy": "O 83%", "motion": "shifts H₂O groups"}, {"frequency_cm-1": 131, "symmetry": "A2", "relative_intensity": null, "raman_active": true, "kinetic_energy": "O 87%"}, {"frequency_cm-1": 131, "symmetry": "A1 (∥ c)", "relative_intensity": 0, "raman_active": true, "kinetic_energy": "O 67%, As 17%"}, {"frequency_cm-1": 134, "symmetry": "B1 (∥ a)", "relative_intensity": 0, "raman_active": true, "kinetic_energy": "O 94%"}, {"frequency_cm-1": 142, "symmetry": "B2 (∥ b)", "relative_intensity": 0, "raman_active": true, "kinetic_energy": "O 77%", "motion": "shifts H₂O groups"}, {"frequency_cm-1": 145, "symmetry": "A1 (∥ c)", "relative_intensity": 0, "raman_active": true, "kinetic_energy": "O 66%, As 22%"}, {"frequency_cm-1": 146, "symmetry": "B1 (∥ a)", "relative_intensity": 0, "raman_active": true, "kinetic_energy": "O 89%", "motion": "shifts H₂O groups"}, {"frequency_cm-1": 158, "symmetry": "A1 (∥ c)", "relative_intensity": 0, "raman_active": true, "kinetic_energy": "O 62%, Mg 22%", "motion": "shifts H₂O groups"}, {"frequency_cm-1": 159, "symmetry": "A2", "relative_intensity": null, "raman_active": true, "kinetic_energy": "O 88%", "motion": "shifts H₂O groups"}, {"frequency_cm-1": 165, "symmetry": "B2 (∥ b)", "relative_intensity": 0, "raman_active": true, "kinetic_energy": "O 77%"}, {"frequency_cm-1": 173, "symmetry": "A2", "relative_intensity": null, "raman_active": true, "kinetic_energy": "O 88%"}, {"frequency_cm-1": 174, "symmetry": "B1 (∥ a)", "relative_intensity": 0, "raman_active": true, "kinetic_energy": "O 84%"}, {"frequency_cm-1": 180, "symmetry": "B2 (∥ b)", "relative_intensity": 1, "raman_active": true, "kinetic_energy": "O 48%, As 28%, Mg 21%"}, {"frequency_cm-1": 209, "symmetry": "A2", "relative_intensity": null, "raman_active": true, "kinetic_energy": "O 92%", "motion": "shifts H₂O groups"}, {"frequency_cm-1": 209, "symmetry": "B1 (∥ a)", "relative_intensity": 2, "raman_active": true, "kinetic_energy": "O 82%", "motion": "shifts H₂O groups"}, {"frequency_cm-1": 223, "symmetry": "B2 (∥ b)", "relative_intensity": 1, "raman_active": true, "kinetic_energy": "O 83%", "motion": "shifts H₂O groups"}, {"frequency_cm-1": 224, "symmetry": "B1 (∥ a)", "relative_intensity": 0, "raman_active": true, "kinetic_energy": "O 78%", "motion": "shifts H₂O groups"}, {"frequency_cm-1": 228, "symmetry": "A1 (∥ c)", "relative_intensity": 2, "raman_active": true, "kinetic_energy": "O 77%, Mg 17%", "motion": "shifts H₂O groups"}, {"frequency_cm-1": 230, "symmetry": "A1 (∥ c)", "relative_intensity": 0, "raman_active": true, "kinetic_energy": "O 76%, Mg 17%", "motion": "shifts H₂O groups"}, {"frequency_cm-1": 232, "symmetry": "B2 (∥ b)", "relative_intensity": 0, "raman_active": true, "kinetic_energy": "O 85%", "motion": "shifts H₂O groups"}, {"frequency_cm-1": 240, "symmetry": "A2", "relative_intensity": null, "raman_active": true, "kinetic_energy": "O 71%, Mg 18%"}, {"frequency_cm-1": 245, "symmetry": "B2 (∥ b)", "relative_intensity": 0, "raman_active": true, "kinetic_energy": "O 70%, Mg 23%", "motion": "shifts H₂O groups"}, {"frequency_cm-1": 252, "symmetry": "A1 (∥ c)", "relative_intensity": 0, "raman_active": true, "kinetic_energy": "O 86%", "motion": "shifts H₂O groups"}, {"frequency_cm-1": 257, "symmetry": "A2", "relative_intensity": null, "raman_active": true, "kinetic_energy": "O 80%", "motion": "shifts H₂O groups"}, {"frequency_cm-1": 269, "symmetry": "A1 (∥ c)", "relative_intensity": 2, "raman_active": true, "kinetic_energy": "O 91%", "motion": "shifts H₂O groups"}, {"frequency_cm-1": 273, "symmetry": "B2 (∥ b)", "relative_intensity": 0, "raman_active": true, "kinetic_energy": "O 86%", "motion": "shifts H₂O groups"}, {"frequency_cm-1": 275, "symmetry": "B1 (∥ a)", "relative_intensity": 0, "raman_active": true, "kinetic_energy": "O 88%", "motion": "shifts H₂O groups"}, {"frequency_cm-1": 288, "symmetry": "A1 (∥ c)", "relative_intensity": 1, "raman_active": true, "kinetic_energy": "O 86%", "motion": "shifts H₂O groups"}, {"frequency_cm-1": 307, "symmetry": "B2 (∥ b)", "relative_intensity": 3, "raman_active": true, "kinetic_energy": "O 89%", "motion": "shifts H₂O groups"}, {"frequency_cm-1": 313, "symmetry": "A2", "relative_intensity": null, "raman_active": true, "kinetic_energy": "O 82%", "motion": "shifts H₂O groups"}, {"frequency_cm-1": 313, "symmetry": "B1 (∥ a)", "relative_intensity": 5, "raman_active": true, "kinetic_energy": "O 89%", "motion": "shifts H₂O groups"}, {"frequency_cm-1": 323, "symmetry": "B2 (∥ b)", "relative_intensity": 0, "raman_active": true, "kinetic_energy": "O 78%", "motion": "shifts H₂O groups"}, {"frequency_cm-1": 323, "symmetry": "B1 (∥ a)", "relative_intensity": 0, "raman_active": true, "kinetic_energy": "O 82%"}, {"frequency_cm-1": 328, "symmetry": "A1 (∥ c)", "relative_intensity": 0, "raman_active": true, "kinetic_energy": "O 89%", "motion": "shifts H₂O groups"}, {"frequency_cm-1": 355, "symmetry": "A2", "relative_intensity": null, "raman_active": true, "kinetic_energy": "O 94%", "motion": "bends AsO₄ groups"}, {"frequency_cm-1": 358, "symmetry": "B2 (∥ b)", "relative_intensity": 0, "raman_active": true, "kinetic_energy": "O 80%"}, {"frequency_cm-1": 364, "symmetry": "A1 (∥ c)", "relative_intensity": 2, "raman_active": true, "kinetic_energy": "O 61%, Mg 24%", "motion": "stretches Mg–O"}, {"frequency_cm-1": 373, "symmetry": "A2", "relative_intensity": null, "raman_active": true, "kinetic_energy": "O 89%", "motion": "shifts H₂O groups"}, {"frequency_cm-1": 375, "symmetry": "B2 (∥ b)", "relative_intensity": 0, "raman_active": true, "kinetic_energy": "O 82%", "motion": "shifts H₂O groups"}, {"frequency_cm-1": 379, "symmetry": "A1 (∥ c)", "relative_intensity": 2, "raman_active": true, "kinetic_energy": "O 60%, As 19%, Mg 16%", "motion": "bends AsO₄ groups"}, {"frequency_cm-1": 394, "symmetry": "B2 (∥ b)", "relative_intensity": 5, "raman_active": true, "kinetic_energy": "O 71%, As 19%", "motion": "bends AsO₄ groups"}, {"frequency_cm-1": 396, "symmetry": "A1 (∥ c)", "relative_intensity": 0, "raman_active": true, "kinetic_energy": "O 79%", "motion": "shifts H₂O groups"}, {"frequency_cm-1": 400, "symmetry": "B1 (∥ a)", "relative_intensity": 0, "raman_active": true, "kinetic_energy": "O 91%"}, {"frequency_cm-1": 410, "symmetry": "B1 (∥ a)", "relative_intensity": 7, "raman_active": true, "kinetic_energy": "O 71%, As 18%", "motion": "bends AsO₄ groups"}, {"frequency_cm-1": 419, "symmetry": "A2", "relative_intensity": null, "raman_active": true, "kinetic_energy": "O 77%, As 15%", "motion": "bends AsO₄ groups"}, {"frequency_cm-1": 422, "symmetry": "B2 (∥ b)", "relative_intensity": 0, "raman_active": true, "kinetic_energy": "O 58%, Mg 36%", "motion": "stretches Mg–O"}, {"frequency_cm-1": 427, "symmetry": "A1 (∥ c)", "relative_intensity": 1, "raman_active": true, "kinetic_energy": "O 78%", "motion": "stretches Mg–O"}, {"frequency_cm-1": 456, "symmetry": "A1 (∥ c)", "relative_intensity": 2, "raman_active": true, "kinetic_energy": "O 83%"}, {"frequency_cm-1": 479, "symmetry": "B2 (∥ b)", "relative_intensity": 2, "raman_active": true, "kinetic_energy": "O 89%", "motion": "bends AsO₄ groups"}, {"frequency_cm-1": 483, "symmetry": "A2", "relative_intensity": null, "raman_active": true, "kinetic_energy": "O 55%, Mg 37%", "motion": "stretches Mg–O"}, {"frequency_cm-1": 486, "symmetry": "B1 (∥ a)", "relative_intensity": 0, "raman_active": true, "kinetic_energy": "O 60%, Mg 32%", "motion": "stretches Mg–O"}, {"frequency_cm-1": 487, "symmetry": "A1 (∥ c)", "relative_intensity": 0, "raman_active": true, "kinetic_energy": "O 67%, Mg 24%", "motion": "stretches Mg–O"}, {"frequency_cm-1": 488, "symmetry": "B2 (∥ b)", "relative_intensity": 0, "raman_active": true, "kinetic_energy": "O 63%, Mg 31%", "motion": "stretches Mg–O"}, {"frequency_cm-1": 569, "symmetry": "B1 (∥ a)", "relative_intensity": 3, "raman_active": true, "kinetic_energy": "H 96%", "motion": "turns H₂O groups"}, {"frequency_cm-1": 573, "symmetry": "A2", "relative_intensity": null, "raman_active": true, "kinetic_energy": "H 95%", "motion": "turns H₂O groups"}, {"frequency_cm-1": 717, "symmetry": "A2", "relative_intensity": null, "raman_active": true, "kinetic_energy": "H 97%", "motion": "turns H₂O groups"}, {"frequency_cm-1": 723, "symmetry": "B1 (∥ a)", "relative_intensity": 2, "raman_active": true, "kinetic_energy": "H 97%", "motion": "turns H₂O groups"}, {"frequency_cm-1": 743, "symmetry": "B2 (∥ b)", "relative_intensity": 2, "raman_active": true, "kinetic_energy": "H 90%", "motion": "turns H₂O groups"}, {"frequency_cm-1": 746, "symmetry": "A1 (∥ c)", "relative_intensity": 6, "raman_active": true, "kinetic_energy": "H 77%, O 18%", "motion": "turns H₂O groups"}, {"frequency_cm-1": 748, "symmetry": "A1 (∥ c)", "relative_intensity": 0, "raman_active": true, "kinetic_energy": "H 60%, O 32%", "motion": "turns H₂O groups"}, {"frequency_cm-1": 759, "symmetry": "B2 (∥ b)", "relative_intensity": 2, "raman_active": true, "kinetic_energy": "O 54%, H 32%", "motion": "stretches As–O antisymmetrically"}, {"frequency_cm-1": 771, "symmetry": "A2", "relative_intensity": null, "raman_active": true, "kinetic_energy": "H 83%", "motion": "turns H₂O groups"}, {"frequency_cm-1": 771, "symmetry": "B1 (∥ a)", "relative_intensity": 2, "raman_active": true, "kinetic_energy": "H 85%", "motion": "turns H₂O groups"}, {"frequency_cm-1": 783, "symmetry": "B1 (∥ a)", "relative_intensity": 4, "raman_active": true, "kinetic_energy": "O 51%, H 33%, As 16%", "motion": "stretches As–O antisymmetrically"}, {"frequency_cm-1": 787, "symmetry": "A2", "relative_intensity": null, "raman_active": true, "kinetic_energy": "O 49%, H 36%, As 16%", "motion": "stretches As–O antisymmetrically"}, {"frequency_cm-1": 788, "symmetry": "A1 (∥ c)", "relative_intensity": 4, "raman_active": true, "kinetic_energy": "H 63%, O 31%", "motion": "turns H₂O groups"}, {"frequency_cm-1": 797, "symmetry": "A1 (∥ c)", "relative_intensity": 6, "raman_active": true, "kinetic_energy": "O 75%", "motion": "stretches As–O"}, {"frequency_cm-1": 799, "symmetry": "B2 (∥ b)", "relative_intensity": 6, "raman_active": true, "kinetic_energy": "H 53%, O 36%"}, {"frequency_cm-1": 804, "symmetry": "B2 (∥ b)", "relative_intensity": 2, "raman_active": true, "kinetic_energy": "O 69%, H 29%", "motion": "stretches As–O symmetrically"}, {"frequency_cm-1": 807, "symmetry": "A2", "relative_intensity": null, "raman_active": true, "kinetic_energy": "H 96%", "motion": "turns H₂O groups"}, {"frequency_cm-1": 808, "symmetry": "B1 (∥ a)", "relative_intensity": 5, "raman_active": true, "kinetic_energy": "H 94%", "motion": "turns H₂O groups"}, {"frequency_cm-1": 813, "symmetry": "A1 (∥ c)", "relative_intensity": 8, "raman_active": true, "kinetic_energy": "O 68%, H 23%", "motion": "stretches As–O"}, {"frequency_cm-1": 823, "symmetry": "B2 (∥ b)", "relative_intensity": 0, "raman_active": true, "kinetic_energy": "O 53%, H 40%", "motion": "stretches As–O"}, {"frequency_cm-1": 830, "symmetry": "B1 (∥ a)", "relative_intensity": 0, "raman_active": true, "kinetic_energy": "H 96%", "motion": "turns H₂O groups"}, {"frequency_cm-1": 831, "symmetry": "A2", "relative_intensity": null, "raman_active": true, "kinetic_energy": "H 96%", "motion": "turns H₂O groups"}, {"frequency_cm-1": 838, "symmetry": "A1 (∥ c)", "relative_intensity": 0, "raman_active": true, "kinetic_energy": "H 75%, O 24%", "motion": "turns H₂O groups"}, {"frequency_cm-1": 838, "symmetry": "B1 (∥ a)", "relative_intensity": 2, "raman_active": true, "kinetic_energy": "H 93%", "motion": "turns H₂O groups"}, {"frequency_cm-1": 848, "symmetry": "A2", "relative_intensity": null, "raman_active": true, "kinetic_energy": "H 91%", "motion": "turns H₂O groups"}, {"frequency_cm-1": 849, "symmetry": "B2 (∥ b)", "relative_intensity": 4, "raman_active": true, "kinetic_energy": "H 77%, O 20%", "motion": "turns H₂O groups"}, {"frequency_cm-1": 858, "symmetry": "A1 (∥ c)", "relative_intensity": 0, "raman_active": true, "kinetic_energy": "H 83%, O 15%", "motion": "turns H₂O groups"}, {"frequency_cm-1": 866, "symmetry": "B2 (∥ b)", "relative_intensity": 0, "raman_active": true, "kinetic_energy": "H 82%, O 15%", "motion": "turns H₂O groups"}, {"frequency_cm-1": 892, "symmetry": "A2", "relative_intensity": null, "raman_active": true, "kinetic_energy": "H 97%", "motion": "turns H₂O groups"}, {"frequency_cm-1": 899, "symmetry": "B1 (∥ a)", "relative_intensity": 1, "raman_active": true, "kinetic_energy": "H 97%", "motion": "turns H₂O groups"}, {"frequency_cm-1": 914, "symmetry": "A2", "relative_intensity": null, "raman_active": true, "kinetic_energy": "H 92%", "motion": "turns H₂O groups"}, {"frequency_cm-1": 922, "symmetry": "B1 (∥ a)", "relative_intensity": 0, "raman_active": true, "kinetic_energy": "H 94%", "motion": "turns H₂O groups"}, {"frequency_cm-1": 927, "symmetry": "B1 (∥ a)", "relative_intensity": 11, "raman_active": true, "kinetic_energy": "H 88%", "motion": "turns H₂O groups"}, {"frequency_cm-1": 928, "symmetry": "A1 (∥ c)", "relative_intensity": 4, "raman_active": true, "kinetic_energy": "H 91%", "motion": "turns H₂O groups"}, {"frequency_cm-1": 933, "symmetry": "A2", "relative_intensity": null, "raman_active": true, "kinetic_energy": "H 88%", "motion": "turns H₂O groups"}, {"frequency_cm-1": 940, "symmetry": "B2 (∥ b)", "relative_intensity": 2, "raman_active": true, "kinetic_energy": "H 86%", "motion": "turns H₂O groups"}, {"frequency_cm-1": 963, "symmetry": "B2 (∥ b)", "relative_intensity": 0, "raman_active": true, "kinetic_energy": "H 94%", "motion": "turns H₂O groups"}, {"frequency_cm-1": 970, "symmetry": "A1 (∥ c)", "relative_intensity": 0, "raman_active": true, "kinetic_energy": "H 93%", "motion": "turns H₂O groups"}, {"frequency_cm-1": 974, "symmetry": "B1 (∥ a)", "relative_intensity": 0, "raman_active": true, "kinetic_energy": "H 98%", "motion": "turns H₂O groups"}, {"frequency_cm-1": 976, "symmetry": "A2", "relative_intensity": null, "raman_active": true, "kinetic_energy": "H 99%", "motion": "turns H₂O groups"}, {"frequency_cm-1": 980, "symmetry": "A1 (∥ c)", "relative_intensity": 4, "raman_active": true, "kinetic_energy": "H 95%", "motion": "turns H₂O groups"}, {"frequency_cm-1": 988, "symmetry": "B2 (∥ b)", "relative_intensity": 3, "raman_active": true, "kinetic_energy": "H 95%", "motion": "turns H₂O groups"}, {"frequency_cm-1": 991, "symmetry": "A1 (∥ c)", "relative_intensity": 0, "raman_active": true, "kinetic_energy": "H 95%", "motion": "turns H₂O groups"}, {"frequency_cm-1": 1002, "symmetry": "B2 (∥ b)", "relative_intensity": 1, "raman_active": true, "kinetic_energy": "H 89%", "motion": "turns H₂O groups"}, {"frequency_cm-1": 1666, "symmetry": "A1 (∥ c)", "relative_intensity": 0, "raman_active": true, "kinetic_energy": "H 94%", "motion": "bends H₂O groups"}, {"frequency_cm-1": 1667, "symmetry": "B2 (∥ b)", "relative_intensity": 0, "raman_active": true, "kinetic_energy": "H 94%", "motion": "bends H₂O groups"}, {"frequency_cm-1": 1677, "symmetry": "B1 (∥ a)", "relative_intensity": 0, "raman_active": true, "kinetic_energy": "H 94%", "motion": "bends H₂O groups"}, {"frequency_cm-1": 1686, "symmetry": "A2", "relative_intensity": null, "raman_active": true, "kinetic_energy": "H 94%", "motion": "bends H₂O groups"}, {"frequency_cm-1": 1695, "symmetry": "A2", "relative_intensity": null, "raman_active": true, "kinetic_energy": "H 94%", "motion": "bends H₂O groups"}, {"frequency_cm-1": 1698, "symmetry": "B2 (∥ b)", "relative_intensity": 5, "raman_active": true, "kinetic_energy": "H 94%", "motion": "bends H₂O groups"}, {"frequency_cm-1": 1703, "symmetry": "A1 (∥ c)", "relative_intensity": 1, "raman_active": true, "kinetic_energy": "H 94%", "motion": "bends H₂O groups"}, {"frequency_cm-1": 1704, "symmetry": "B1 (∥ a)", "relative_intensity": 3, "raman_active": true, "kinetic_energy": "H 94%", "motion": "bends H₂O groups"}, {"frequency_cm-1": 1719, "symmetry": "A1 (∥ c)", "relative_intensity": 1, "raman_active": true, "kinetic_energy": "H 94%", "motion": "bends H₂O groups"}, {"frequency_cm-1": 1719, "symmetry": "B2 (∥ b)", "relative_intensity": 0, "raman_active": true, "kinetic_energy": "H 94%", "motion": "bends H₂O groups"}, {"frequency_cm-1": 1734, "symmetry": "A1 (∥ c)", "relative_intensity": 0, "raman_active": true, "kinetic_energy": "H 94%", "motion": "bends H₂O groups"}, {"frequency_cm-1": 1740, "symmetry": "B2 (∥ b)", "relative_intensity": 0, "raman_active": true, "kinetic_energy": "H 94%", "motion": "bends H₂O groups"}, {"frequency_cm-1": 2949, "symmetry": "B1 (∥ a)", "relative_intensity": 89, "raman_active": true, "kinetic_energy": "H 91%", "motion": "stretches O–H antisymmetrically"}, {"frequency_cm-1": 2949, "symmetry": "A2", "relative_intensity": null, "raman_active": true, "kinetic_energy": "H 91%", "motion": "stretches O–H antisymmetrically"}, {"frequency_cm-1": 2978, "symmetry": "A1 (∥ c)", "relative_intensity": 69, "raman_active": true, "kinetic_energy": "H 93%", "motion": "stretches O–H"}, {"frequency_cm-1": 2996, "symmetry": "B1 (∥ a)", "relative_intensity": 24, "raman_active": true, "kinetic_energy": "H 93%", "motion": "stretches O–H"}, {"frequency_cm-1": 2998, "symmetry": "A2", "relative_intensity": null, "raman_active": true, "kinetic_energy": "H 93%", "motion": "stretches O–H"}, {"frequency_cm-1": 3005, "symmetry": "B2 (∥ b)", "relative_intensity": 3, "raman_active": true, "kinetic_energy": "H 93%", "motion": "stretches O–H"}, {"frequency_cm-1": 3033, "symmetry": "A1 (∥ c)", "relative_intensity": 19, "raman_active": true, "kinetic_energy": "H 96%", "motion": "stretches O–H symmetrically"}, {"frequency_cm-1": 3049, "symmetry": "B2 (∥ b)", "relative_intensity": 29, "raman_active": true, "kinetic_energy": "H 95%", "motion": "stretches O–H"}, {"frequency_cm-1": 3056, "symmetry": "B1 (∥ a)", "relative_intensity": 50, "raman_active": true, "kinetic_energy": "H 93%", "motion": "stretches O–H"}, {"frequency_cm-1": 3066, "symmetry": "A2", "relative_intensity": null, "raman_active": true, "kinetic_energy": "H 93%", "motion": "stretches O–H"}, {"frequency_cm-1": 3106, "symmetry": "A1 (∥ c)", "relative_intensity": 64, "raman_active": true, "kinetic_energy": "H 92%", "motion": "stretches O–H antisymmetrically"}, {"frequency_cm-1": 3110, "symmetry": "B2 (∥ b)", "relative_intensity": 40, "raman_active": true, "kinetic_energy": "H 93%", "motion": "stretches O–H"}, {"frequency_cm-1": 3135, "symmetry": "A1 (∥ c)", "relative_intensity": 27, "raman_active": true, "kinetic_energy": "H 92%", "motion": "stretches O–H antisymmetrically"}, {"frequency_cm-1": 3149, "symmetry": "A2", "relative_intensity": null, "raman_active": true, "kinetic_energy": "H 95%", "motion": "stretches O–H"}, {"frequency_cm-1": 3163, "symmetry": "B2 (∥ b)", "relative_intensity": 100, "raman_active": true, "kinetic_energy": "H 94%", "motion": "stretches O–H"}, {"frequency_cm-1": 3164, "symmetry": "B1 (∥ a)", "relative_intensity": 7, "raman_active": true, "kinetic_energy": "H 95%", "motion": "stretches O–H"}, {"frequency_cm-1": 3169, "symmetry": "A1 (∥ c)", "relative_intensity": 15, "raman_active": true, "kinetic_energy": "H 96%", "motion": "stretches O–H symmetrically"}, {"frequency_cm-1": 3219, "symmetry": "B1 (∥ a)", "relative_intensity": 28, "raman_active": true, "kinetic_energy": "H 94%", "motion": "stretches O–H"}, {"frequency_cm-1": 3221, "symmetry": "B2 (∥ b)", "relative_intensity": 2, "raman_active": true, "kinetic_energy": "H 95%", "motion": "stretches O–H symmetrically"}, {"frequency_cm-1": 3227, "symmetry": "A2", "relative_intensity": null, "raman_active": true, "kinetic_energy": "H 94%", "motion": "stretches O–H"}, {"frequency_cm-1": 3295, "symmetry": "A1 (∥ c)", "relative_intensity": 3, "raman_active": true, "kinetic_energy": "H 96%", "motion": "stretches O–H symmetrically"}, {"frequency_cm-1": 3303, "symmetry": "B2 (∥ b)", "relative_intensity": 13, "raman_active": true, "kinetic_energy": "H 94%", "motion": "stretches O–H"}, {"frequency_cm-1": 3544, "symmetry": "A1 (∥ c)", "relative_intensity": 6, "raman_active": true, "kinetic_energy": "H 94%", "motion": "stretches O–H"}, {"frequency_cm-1": 3548, "symmetry": "B2 (∥ b)", "relative_intensity": 13, "raman_active": true, "kinetic_energy": "H 94%", "motion": "stretches O–H"}]}, "structure": {"cell": {"a": 6.858, "b": 6.162, "c": 11.398}, "sites": [["Rb", "2a", 0, 0.1627, 0.01], ["Mg", "2a", 0, 0.1069, 0.3526], ["H", "2a", 0, 0.6564, 0.3855], ["H", "2a", 0, 0.7729, 0.5117], ["H", "4b", 0.1153, 0.4863, 0.235], ["H", "4b", 0.1776, 0.6998, 0.9221], ["H", "4b", 0.1773, 0.9076, 0.7052], ["H", "4b", 0.204, 0.2805, 0.5396], ["H", "4b", 0.2409, 0.8541, 0.2194], ["As", "2a", 0, 0.5219, 0.7174], ["O", "2a", 0, 0.4213, 0.2757], ["O", "2a", 0, 0.5493, 0.8642], ["O", "2a", 0, 0.7701, 0.6523], ["O", "2a", 0, 0.7968, 0.4249], ["O", "4b", 0.2037, 0.3916, 0.6723], ["O", "4b", 0.2092, 0.0081, 0.2355], ["O", "4b", 0.2233, 0.2087, 0.4626]], "relaxed_in": "r²SCAN+rVV10", "starting_structure": "a calculated one from the Materials Project"}, "ground_state": {"method": "r²SCAN+rVV10", "program": "dft", "energy_above_hull_meV_per_atom": 0, "magnetic_order": "none"}, "notes_on_the_results": {"notes": ["The second strongest line, at 2949 cm⁻¹, is 89% as strong as the strongest, so a small error could make them change places.", "The Born charges, as means over directions and each element's atoms, are 1.23 for Rb, 2.04 for Mg, 0.69 for H, 3.07 for As and −1.46 for O. A line's dipole needn't follow from the mean Born charges, since their principal values run from 0.19 to 1.66 for H and from −2.34 to −0.87 for O.", "The polar mode at 12 cm⁻¹ is so soft that a small error in the forces would move it far.", "The lowest vibration at Γ, at 31i cm⁻¹, is too near zero to tell whether the crystal would distort.", "A proton lies in a short hydrogen bond, which harmonic vibrations describe poorly."]}, "run_times": {"this_property": ["r²SCAN+rVV10 finite-difference Γ-point phonons with their ground state (50 atoms, 24 k-points): 5.6 min on 16 vCPUs (AMD EPYC).", "r²SCAN DFPT permittivity and Born charges with their ground state (50 atoms, 24 k-points, further k-points of its own for the field's response): 35 s on 16 vCPUs (Intel Xeon).", "Together these used 99 vCPU-minutes."]}}